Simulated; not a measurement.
{"stack_from_the_bottom_up": "Cu(111) | 2 atomic planes of Ru(0001) | Cu(111), strained to match atom for atom", "subject": "The electrical resistance and the adhesion of a thin crystalline layer between two conductors, as at the floor of a via in a chip's wiring.", "series": ["Films of Ru(0001) that are strained to match atom for atom, between two crystals of Cu(111) (what changes is the film's thickness)"], "method": {"structure": "Plane-wave PAW r²SCAN in our DFT code, at 0 K, with a smooth cutoff centred on 450 eV and no spin–orbit coupling. The slab has 48 atoms and 22 Å², with vacuum beyond it and a dipole correction. Its crystals share one plane lattice, at which each bulk was relaxed along the normal. Each lead's outer planes keep that bulk's spacing, and the upper ones move as one block. The rest was relaxed with 36 k-points in the plane and 0.2 eV of Gaussian smearing, without spin.", "search": "The learned potentials PET-MAD-XS and PET-MAD proposed forms, in 360 relaxations and short anneals. Those varied each crystal's translation and twin, and the number of each lead's atoms at its face (by whole formula units), which come from or go to its bulk. 2 of 2 independent searches ended within 0.01 J/m² of PET-MAD's lowest. r²SCAN relaxed 6 forms, and the lowest that kept both leads' crystals whole is given. The faces, their terminations and orientation, and the repeat were chosen, and not searched. The interfaces were kept sharp, so mixing and reaction weren't tried.", "resistance": "Landauer transmission at zero bias between two semi-infinite perfect crystals, from plane-wave PAW DFT in our DFT code, in r²SCAN, PBEsol and LAK (the meta-GGA of Lebeda, Aschebrock and Kümmel), all on one structure. The junction's potential comes from a slab of 88 atoms, with about 15 Å or more of each crystal, k-points that span 38 Å or more, a Gaussian smearing of 0.1 eV and no search for lower electronic states. Each crystal's potential comes from a bulk run of its own. The plane waves fade out smoothly around 450 eV in r²SCAN, 360 eV in PBEsol and 570 eV in LAK. The conductance per area, G, is averaged over the electrons' energies at 300 K, with the atoms at rest, and is summed over 244 inequivalent k-points in r²SCAN, on a fixed mesh of 22×22. With G₁ and G₂ the perfect crystals' ballistic conductances, the specific resistance is 1/G − (1/G₁ + 1/G₂)/2, a formula that takes the arriving electrons' directions to be randomised. 1 fΩ m² is 10⁻¹⁵ Ω m².", "adhesion": "The work of adhesion parts two materials. A bare lead is left with a perfect, pure face, for which any atoms come from or go to its bulk, and a film stays on its other side. The stack has the same layers from both ends, so only its upper side was parted. Each half keeps the stack's plane lattice, and was shaken and relaxed by r²SCAN, with no search for reconstructions. The energies are single points with 80 k-points and 0.15 eV of smearing, extrapolated to none, each with a search for lower electronic states, which tries other magnetic orders in r²SCAN only. PBEsol and RPBE use r²SCAN's structures, scaled evenly to their own mean volume of the two leads."}, "checks_and_errors": {"resistance": "This method missed its lab check. On sharp joins of 27 pairs of elemental metals, the main method differed from the resistances measured in cold, mostly sputtered multilayers by a factor of 1.8 on average, with 16 too high, and several off by over threefold. A magnet counted by a quarter of the sum of its two spins' resistances. Without the 4 pairs that mix most in those samples the mean factor was 1.6. Where two pairs' measurements differ by over 75%, it ordered them rightly 83% of the time. Through a layer of h-BN it was many orders of magnitude under the one measurement, whose transferred sheet may not have been in clean contact. We found no usable measurement for a conducting liner, a residue or a compound's join. As a second code, SIESTA with TBtrans repeated 88 of our smaller junctions in PBEsol, on the same structures and by the same formula. Of those, 53 had a liner or residue, and 81 were drawn at random. It gave no result on 2 more. It hadn't finished 2 more. Our DFT code's whole resistance differed from SIESTA's by a median 1.9%, and by at most 17%.", "adhesion": "Works of adhesion missed our lab check, on 12 similar pairs, nearly all with Cu. Clean cells at 0 K differed from the measurements, most of which were made hot, by 99% of their size on average (10 too high).", "our_tests_of_these_stacks": "In 12 stacks, longer leads with refined k-points moved the resistance by under 4%, but by 9% through graphene. In eight, denser k-points moved the work by under 1%. Relaxing 4 Å more of each lead moved the work by up to 3%, and the resistance by up to 4% in six joins and by 5, 9 and 21% through three crystalline films. In 11 such stacks drawn at random, a search of twice the effort from another seed found a form over 0.01 J/m² lower once, by 0.08 J/m². The match matters more: Mo(001) | TiN(001) | Mo(001) had about three times the resistance and twice the adhesion with Mo[100] along TiN[110], atom for atom, as with their cube axes aligned, at 8:9 cells.", "limits": "The film has no vacancies or grain boundaries, and its atoms are at rest, so it lacks a real film's own resistivity, and its resistance needn't rise with its thickness. A real liner is often amorphous, off its formula or oxidised. A small repeat has no widely spaced misfit dislocations, and fixes the crystals' orientation and strain."}, "layers_in_r²SCAN": {"lower Cu": {"crystal": "fcc", "surface_cells": 4, "principal_strains_in_the_plane_percent": [0.0, 0.0], "strain_along_the_normal_percent": 0.0}, "Ru": {"crystal": "hcp", "surface_cells": 4, "principal_strains_in_the_plane_percent": [-6.5, -6.5], "height_from_its_lowest_atom_to_its_highest_A": 2.99, "mean_and_largest_distance_of_an_atom_from_its_crystal's_site_A": [0.51, 0.53], "least_angle_between_its_closest_rows_and_those_of_the_crystal_below_deg": 0}, "upper Cu": {"crystal": "fcc", "surface_cells": 4, "principal_strains_in_the_plane_percent": [0.0, 0.0], "strain_along_the_normal_percent": 0.0, "least_angle_between_its_closest_rows_and_those_of_the_crystal_below_deg": 0, "orientation": "the lower lead's"}, "atoms_added_to_the_lower_and_the_upper_lead's_perfect_face": [0, 0]}, "resistance": {"by_method": {"r²SCAN": {"specific_resistance_fOhm_m2": 0.854, "conductance_per_fOhm_m2": 0.572, "perfect_crystal's_ballistic_conductance_per_fOhm_m2": 1.12, "percent_of_channels_reflected": 48.8, "change_in_the_resistance_on_every_other_k_point_percent": -1.7}, "PBEsol": {"specific_resistance_fOhm_m2": 0.852, "conductance_per_fOhm_m2": 0.5719, "perfect_crystal's_ballistic_conductance_per_fOhm_m2": 1.12, "percent_of_channels_reflected": 48.7, "change_in_the_resistance_on_every_other_k_point_percent": -2.3}, "LAK": {"specific_resistance_fOhm_m2": 0.856, "conductance_per_fOhm_m2": 0.5709, "perfect_crystal's_ballistic_conductance_per_fOhm_m2": 1.12, "percent_of_channels_reflected": 48.8, "change_in_the_resistance_on_every_other_k_point_percent": -2.5}}, "range_across_methods_as_percent_of_their_mean": 0.4, "what_it_adds_to_a_via_of_10_by_10_nm_in_r²SCAN_ohm": 8.54}, "adhesion": {"Ru | upper Cu": {"work_of_adhesion_J_m2": {"r²SCAN": 3.53, "PBEsol": 3.79, "RPBE": 2.75}, "work_functions_of_the_parted_faces_in_r²SCAN_eV": {"lower half": 4.82, "upper half": 4.85}}}, "with_copper_for_comparison": {"Cu(111) | 2 atomic planes of Ru(0001) | Cu(111)": {"specific_resistance_fOhm_m2": {"r²SCAN": 0.474, "PBEsol": 0.491, "LAK": 0.463}, "work_of_adhesion_J_m2": {"r²SCAN": 3.32, "PBEsol": 3.57, "RPBE": 2.56}}}, "bonds_and_charges_in_r²SCAN": {"lower Cu | Ru": {"spacing_of_the_two_first_layers_A": 2.32, "their_ranges_of_heights_A": [0.5, 0.71], "pairs_of_the_two_materials": {"Cu-Ru": {"shortest_A": 2.55, "within_3.32_A": {"per_nm2": 54.2, "mean_A": 2.69}}}, "atoms_at_the_interface": {"lower Cu": {"Cu": {"atoms": 4, "mean_bader_charge_e": 0.02}}, "Ru": {"Ru": {"atoms": 4, "mean_bader_charge_e": -0.02}}}}, "Ru | upper Cu": {"spacing_of_the_two_first_layers_A": 2.32, "their_ranges_of_heights_A": [0.71, 0.49], "pairs_of_the_two_materials": {"Ru-Cu": {"shortest_A": 2.55, "within_3.32_A": {"per_nm2": 54.2, "mean_A": 2.69}}}, "atoms_at_the_interface": {"Ru": {"Ru": {"atoms": 4, "mean_bader_charge_e": -0.02}}, "upper Cu": {"Cu": {"atoms": 4, "mean_bader_charge_e": 0.02}}}}, "the leads' deeper relaxed planes": {"lower Cu": {"Cu": {"atoms": 8, "mean_bader_charge_e": 0.0}}, "upper Cu": {"Cu": {"atoms": 8, "mean_bader_charge_e": 0.0}}}, "net_bader_charge_e_per_nm2": {"lower Cu": 0.4, "Ru": -0.7, "upper Cu": 0.4}}, "notes": ["The Ru is buckled or distorted, with its atoms 0.5 Å from its crystal's sites on average, and up to 0.5 Å."], "structure": {"about": "The relaxed slab. Its first 8 atoms and its next 8 are perfect crystal, which the lower and the upper lead continue.", "cell_A": [[5.0567, 0.0, 0.0], [-2.5284, 4.3793, 0.0], [0.0, 0.0, 37.0]], "atoms_A": [["Cu", 0.0, 2.92, 8.564], ["Cu", 1.264, 0.73, 8.564], ["Cu", 2.528, 2.92, 8.564], ["Cu", 3.793, 0.73, 8.564], ["Cu", -1.264, 3.649, 6.5], ["Cu", 0.0, 1.46, 6.5], ["Cu", 1.264, 3.649, 6.5], ["Cu", 2.528, 1.46, 6.5], ["Cu", 2.187, 1.636, 28.044], ["Cu", 0.923, 3.826, 28.044], ["Cu", -0.341, 1.636, 28.044], ["Cu", -1.606, 3.826, 28.044], ["Cu", 3.451, 0.907, 30.108], ["Cu", 2.187, 3.096, 30.108], ["Cu", 0.923, 0.907, 30.108], ["Cu", -0.341, 3.096, 30.108], ["Cu", 3.986, 0.611, 14.593], ["Cu", 2.708, 2.807, 15.093], ["Cu", 1.444, 0.618, 15.093], ["Cu", 0.193, 2.8, 14.593], ["Cu", 2.518, 1.452, 12.792], ["Cu", 1.297, 3.619, 12.606], ["Cu", 0.033, 1.429, 12.606], ["Cu", -1.274, 3.642, 12.792], ["Cu", 1.275, 2.177, 10.598], ["Cu", 2.52, -0.001, 10.646], ["Cu", 3.784, 2.189, 10.646], ["Cu", -2.518, 4.366, 10.598], ["Ru", -1.731, 3.911, 17.522], ["Ru", 0.797, 3.911, 16.81], ["Ru", 2.062, 1.721, 17.522], ["Ru", -0.467, 1.722, 16.81], ["Ru", 2.692, 2.817, 19.801], ["Ru", 0.164, 2.817, 19.089], ["Ru", 1.427, 0.628, 19.801], ["Ru", 3.956, 0.628, 19.089], ["Cu", 0.774, 3.925, 21.521], ["Cu", 2.023, 1.743, 22.016], ["Cu", -1.77, 3.933, 22.016], ["Cu", -0.491, 1.735, 21.521], ["Cu", -0.322, 3.101, 23.825], ["Cu", 0.899, 0.936, 23.998], ["Cu", 2.163, 3.125, 23.998], ["Cu", 3.471, 0.912, 23.825], ["Cu", 0.916, 2.379, 26.01], ["Cu", 2.198, 0.177, 25.964], ["Cu", 3.463, 2.367, 25.964], ["Cu", 4.709, 0.189, 26.01]]}, "run_times": ["r²SCAN relaxation of a bulk crystal, in our DFT code, 2 runs (1 to 2 atoms): 5 to 7 s each on 8 vCPUs (AMD EPYC).", "r²SCAN relaxation of the bulk crystals on their common plane lattice, in our DFT code (2 atoms): 13 s on 8 vCPUs (AMD EPYC).", "search for the stack's forms with the learned potentials PET-MAD-XS and PET-MAD, 2 runs (48 atoms): 118 to 273 s each on 16 vCPUs (AMD EPYC).", "r²SCAN relaxation of the stack, in our DFT code, 6 runs (48 atoms): 200 to 271 s each on 8 vCPUs (AMD EPYC).", "r²SCAN single point, in our DFT code (48 atoms): 27 s on one H200.", "r²SCAN relaxation of one of the parted halves, in our DFT code, 2 runs (20 to 28 atoms): 31 to 83 s each on 8 vCPUs (AMD EPYC).", "r²SCAN single point, in our DFT code, 2 runs (20 to 28 atoms): 268 to 873 s each on 8 vCPUs (AMD EPYC).", "PBEsol relaxation of a bulk crystal, in our DFT code (1 atoms): 5 s on 8 vCPUs (AMD EPYC).", "PBEsol single point, in our DFT code, 2 runs (20 to 28 atoms): 109 to 196 s each on 8 vCPUs (AMD EPYC).", "RPBE relaxation of a bulk crystal, in our DFT code (1 atoms): 5 s on 8 vCPUs (AMD EPYC).", "RPBE single point, in our DFT code, 2 runs (20 to 28 atoms): 140 to 214 s each on 8 vCPUs (AMD EPYC).", "PBEsol single point, in our DFT code (48 atoms): 22 s on one H200.", "RPBE single point, in our DFT code (48 atoms): 18 s on one H200.", "r²SCAN transmission in our DFT code (88 atoms): 34 s on one H200.", "PBEsol transmission in our DFT code (88 atoms): 36 s on one H200.", "LAK transmission in our DFT code (88 atoms): 42 s on one H200."]}